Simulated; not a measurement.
{"material": "amorphous Ga₄₃Sn₄₂Zn₉Al₆ oxide", "nominal_atomic_percent": {"Al": 2.25, "Ga": 16.14, "O": 62.48, "Sn": 15.76, "Zn": 3.38}, "how_its_cells_were_made": "The learned potential PET-MAD-S 1.6 cooled 6 melts of about 98 atoms (starting temperature 3300 to 3600 K) at 72 to 80 K/ps, with its pressure corrected to DFT's, to 45% of their starting temperature, and then to 300 K in a few ps. VASP, in r²SCAN+rVV10 without spin, then relaxed each glass's atoms and volume at 0 K. Springs kept the hot anions from pairing. So fast a quench leaves more disorder than a real glass has, and the composition may really crystallise or unmix.", "cell": "Number 5 of 6. One cell's values scatter about the glass's.", "atoms_in_the_cell": {"Al": 2, "Ga": 16, "O": 63, "Sn": 16, "Zn": 4}, "structure": {"method": "A learned potential's quench, last relaxed in r²SCAN+rVV10 by our DFT code.", "cubic_cell_side_angstrom": 10.798, "positions_angstrom": {"Al": [[3.84, 6.44, 1.5], [7.79, 9.0, 3.75]], "Ga": [[5.8, 10.11, 1.46], [9.98, 2.07, 8.88], [8.11, 1.42, 3.38], [2.48, 0.56, 2.0], [5.86, 5.81, 8.61], [4.0, 4.13, 6.87], [1.97, 3.74, 2.42], [7.62, 0.57, 7.76], [1.99, 3.62, 8.77], [8.2, 1.41, 0.44], [5.09, 8.31, 4.1], [2.44, 0.92, 9.58], [1.64, 5.0, 5.48], [2.0, 8.09, 2.69], [6.23, 4.46, 0.71], [10.24, 5.41, 7.94]], "O": [[5.42, 6.19, 0.77], [8.95, 8.51, 10.61], [5.85, 0.06, 7.15], [8.71, 10.5, 3.78], [3.36, 5.02, 2.46], [5.89, 6.53, 6.86], [6.13, 9.4, 3.07], [1.07, 7.1, 3.98], [6.94, 0.77, 1.68], [10.19, 0.07, 9.25], [3.93, 0.91, 4.78], [7.89, 5.26, 0.84], [10.39, 5.95, 1.43], [0.29, 8.85, 1.96], [5.61, 2.73, 0.55], [1.27, 1.16, 6.11], [3.24, 2.71, 9.81], [3.89, 8.76, 5.44], [9.58, 0.32, 1.13], [8.47, 2.68, 2.0], [2.28, 6.96, 0.92], [4.88, 3.59, 5.33], [9.78, 6.33, 9.46], [6.38, 1.64, 4.07], [7.51, 9.52, 8.34], [5.91, 6.56, 4.14], [4.34, 0.36, 1.62], [6.89, 8.57, 5.24], [2.04, 10.46, 8.22], [9.14, 2.82, 10.33], [1.23, 3.89, 4.11], [4.57, 2.49, 7.56], [0.69, 9.62, 5.44], [10.16, 8.76, 7.41], [0.99, 2.1, 8.88], [6.13, 4.23, 9.47], [4.4, 0.4, 9.59], [9.24, 7.67, 4.64], [1.7, 0.15, 0.35], [5.86, 3.95, 2.63], [3.39, 5.72, 5.36], [9.35, 1.12, 7.23], [2.65, 9.78, 3.11], [1.08, 0.87, 3.35], [0.12, 5.72, 6.21], [7.1, 1.19, 9.52], [4.02, 5.52, 8.12], [0.85, 8.34, 9.93], [9.35, 2.3, 4.57], [8.66, 6.52, 7.24], [1.92, 7.52, 7.06], [6.03, 9.0, 0.06], [3.89, 7.61, 2.78], [9.68, 3.67, 7.68], [6.99, 7.02, 9.43], [8.09, 7.84, 2.37], [2.17, 3.87, 6.91], [1.1, 5.15, 9.18], [7.11, 2.24, 6.79], [4.22, 8.31, 8.5], [3.15, 2.33, 2.4], [7.83, 4.81, 5.12], [0.71, 3.55, 1.14]], "Sn": [[8.74, 7.96, 8.67], [5.2, 2.02, 2.4], [3.89, 7.23, 6.76], [2.35, 10.61, 4.92], [5.27, 2.3, 9.44], [7.51, 6.71, 5.58], [0.66, 6.49, 10.62], [7.34, 7.34, 0.6], [5.57, 9.7, 8.91], [0.21, 7.71, 5.76], [10.66, 9.82, 0.11], [9.58, 4.08, 1.12], [8.58, 3.29, 6.06], [4.79, 4.98, 3.94], [0.23, 10.66, 7.32], [5.39, 1.59, 5.89]], "Zn": [[10.42, 10.5, 2.93], [10.0, 7.27, 2.82], [2.25, 8.62, 8.68], [0.49, 2.19, 4.67]]}}, "density": {"method": "The volume that VASP's r²SCAN+rVV10 gave after the learned potential's quench.", "known_error": "It was 4% from the measured density (root mean square) in 45 oxide glasses and dense films.", "g_per_cm3": 5.72}, "thermal_conductivity": {"method": "Calculated by the harmonic theory of Allen and Feldman, in r²SCAN+rVV10 without spin, by our plane-wave PAW DFT code. That relaxed the cell's atoms again at its volume, to 0.003 eV/Å, and found its force constants by perturbation theory, at 500 eV and Γ. They were interpolated to 4×4×4 wavevectors, with the long-ranged forces of the Born charges. A mode's diffusivity sums its couplings to the others by the heat flux, and we gave that sum's delta function a Gaussian's standard deviation of 1.1 meV, which is four spacings of the lower half of the modes. The modes have Bose–Einstein statistics, and the structure is frozen at every temperature. Anharmonicity, the long free paths of sound waves, any electrons' heat and a film's interfaces are left out.", "known_error": "It usually reads low, and it failed its check on films. For about 55 bulk oxide glasses at room temperature, it gave a median 0.8 of the measured value, and 0.65 to 1.1 for eight in ten. About a quarter of those were measured as diffusivities, which we multiplied by our own heat capacities. For 19 oxide and nitride films the median was 0.8 too, but that range was 0.5 to 1.6, and it predicted the changes between one laboratory's films no better than assuming none. In–Zn and In–Ga–Zn oxides read 0.45 to 0.75, and no oxide of Hf or Zr could be checked. Other temperatures are nearly unchecked, and the cold values can be much lower still, as Si₃N₄'s was at 100 K.", "at_300_k_w_per_m_k": 0.802, "along_x_y_and_z_at_300_k_w_per_m_k": [0.801, 0.831, 0.774], "by_temperature_w_per_m_k": {"100 K": 0.439, "150 K": 0.586, "200 K": 0.685, "250 K": 0.754, "300 K": 0.802, "400 K": 0.862, "500 K": 0.895, "600 K": 0.915}}, "dielectric_response": {"method": "Perturbation theory in r²SCAN+rVV10 by our DFT code, on a shifted 2×2×2 mesh, with the ions' part from the harmonic modes at Γ. One soft mode can dominate that part in a cell.", "known_error": "These weren't themselves checked against measurements. In 356 oxide cells both constants were a median 2% above those of a method in VASP, whose static constant erred by about 25% against measured oxides. That one was 1.6 to 1.8 times too high for five of nine films with much La or Zr, and only 0.4 to 0.6 of the four highest measured constants, those of Nb₂O₅, SrTa₂O₆, LaLuO₃ and a bismuth borate.", "electronic_dielectric_constant": 3.88, "static_dielectric_constant": 12.0, "mean_born_charges_e": {"Al": 2.83, "Ga": 3.02, "O": -2.01, "Sn": 4.03, "Zn": 2.11}}, "run_times": ["r²SCAN+rVV10 relaxation, perturbation theory with a field and Allen–Feldman sums in our DFT code (101 atoms): 698 s on 16 vCPUs (AMD EPYC)."]}